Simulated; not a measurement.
{"series": "dissociative adsorption, as the crystal changes (reaction: NH₃(g) → NH₂* + H*; face: (110); cover of the other sites: H; site: two bonded surface atoms)", "what_changes": "the crystal", "about": "These values are gathered from the members' own records, and the series may have further members that aren't given here. A pair of members is compared in the methods that have both. The methods disagree on it if two put it in opposite orders, each by more than any stated margin, and it's otherwise too close to tell if one is within that margin. Signs are counted likewise. A percentage is null where the mean size is within the margin. Agreement between methods doesn't show that they're right.", "quantities": [{"quantity": "the barrier from the lowest earlier minimum on the surface to the saddle, in eV", "methods_and_checks": [{"for": ["Ge, at two bonded surface atoms (bare Ge and bare Ge)", "Si, at two bonded surface atoms (bare Si and bare Si)"], "about": "Plane-wave PAW DFT on slabs in the DFT code, with no zero-point terms. A learned potential proposed the structures, r²SCAN+rVV10 converged them, and any other method is a single point on those. This sort of step missed our check against measurements. Against 3 measured activation energies of hydrides' and HCl's sticking on Si(001) and Ge(001), with zero-point terms added and the lowest of our mechanisms for each, r²SCAN+rVV10 was off by 0.33 eV on average (98% of their mean size), and too low in each. On the same structures the error was 0.26 eV (77%) in HSE06-D3(BJ), 0.21 eV (62%) in rev-vdW-DF2, 0.19 eV (57%) in RPBE. An apparent activation energy of sticking is only a rough measure of the saddle's energy from the gas. RPBE has no dispersion term, so can put a state that dispersion binds, as it does a large adsorbed molecule, far too high. The methods' agreement is therefore also counted without it. A value “on a cluster” is a hybrid's on the slab, corrected to the named method on a cluster that is cut from it, and so isn't independent of that hybrid's."}, {"for": ["diamond, at two bonded surface atoms (bare C and bare C)"], "about": "Plane-wave PAW DFT on slabs in the DFT code, with no zero-point terms. A learned potential proposed the structures, r²SCAN+rVV10 converged them, and any other method is a single point on those. This sort of step missed our check against measurements. Against 3 measured activation energies of hydrides' and HCl's sticking on Si(001) and Ge(001), with zero-point terms added and the lowest of our mechanisms for each, r²SCAN+rVV10 was off by 0.33 eV on average (98% of their mean size), and too low in each. On the same structures the error was 0.26 eV (77%) in HSE06-D3(BJ), 0.21 eV (62%) in rev-vdW-DF2, 0.19 eV (57%) in RPBE. An apparent activation energy of sticking is only a rough measure of the saddle's energy from the gas. RPBE has no dispersion term, so can put a state that dispersion binds, as it does a large adsorbed molecule, far too high. The methods' agreement is therefore also counted without it."}], "members": [{"member": "Ge, at two bonded surface atoms (bare Ge and bare Ge)", "r²SCAN+rVV10": 1.49, "CCSD(T) on a cluster": 1.64, "HSE06-D3(BJ)": 1.63, "rev-vdW-DF2": 1.58, "RPBE": 1.59, "ωB97M-V on a cluster": 1.75}, {"member": "Si, at two bonded surface atoms (bare Si and bare Si)", "r²SCAN+rVV10": 1.02, "CCSD(T) on a cluster": 1.22, "HSE06-D3(BJ)": 1.16, "rev-vdW-DF2": 1.01, "RPBE": 1.0, "ωB97M-V on a cluster": 1.28}, {"member": "diamond, at two bonded surface atoms (bare C and bare C)", "r²SCAN+rVV10": 1.2, "HSE06-D3(BJ)": 1.16, "rev-vdW-DF2": 1.1, "RPBE": 1.54, "ωB97M-V": 1.05}], "agreement": {"margin": 0.03, "all methods but CCSD(T) on a cluster and RPBE and ωB97M-V on a cluster": {"on_each_member's_sign": {"agree": 3, "disagree": 0}, "on_each_pair's_order": {"agree": 2, "disagree": 0, "too_close_to_tell": 1}}, "all methods": {"on_each_member's_sign": {"agree": 3, "disagree": 0}, "on_each_pair's_order": {"agree": 2, "disagree": 0, "too_close_to_tell": 1}}, "HSE06-D3(BJ) against r²SCAN+rVV10": {"on_each_member's_sign": {"agree": 3, "disagree": 0}, "on_each_pair's_order": {"agree": 2, "disagree": 0, "too_close_to_tell": 1}, "mean_difference": 0.08, "mean_absolute_difference_as_percent_of_the_mean_size": 8.6, "mean_absolute_difference_in_changes_between_members_as_percent_of_their_mean_size": 38.3}, "rev-vdW-DF2 against r²SCAN+rVV10": {"on_each_member's_sign": {"agree": 3, "disagree": 0}, "on_each_pair's_order": {"agree": 3, "disagree": 0}, "mean_difference": -0.00667, "mean_absolute_difference_as_percent_of_the_mean_size": 5.4, "mean_absolute_difference_in_changes_between_members_as_percent_of_their_mean_size": 40.4}, "RPBE against r²SCAN+rVV10": {"on_each_member's_sign": {"agree": 3, "disagree": 0}, "on_each_pair's_order": {"agree": 3, "disagree": 0}, "mean_difference": 0.14, "mean_absolute_difference_as_percent_of_the_mean_size": 12.4, "mean_absolute_difference_in_changes_between_members_as_percent_of_their_mean_size": 76.6}, "CCSD(T) on a cluster against r²SCAN+rVV10": {"on_each_member's_sign": {"agree": 2, "disagree": 0}, "on_each_pair's_order": {"agree": 1, "disagree": 0}, "mean_difference": 0.175, "mean_absolute_difference_as_percent_of_the_mean_size": 13.9, "mean_absolute_difference_in_changes_between_members_as_percent_of_their_mean_size": 10.6}, "ωB97M-V on a cluster against r²SCAN+rVV10": {"on_each_member's_sign": {"agree": 2, "disagree": 0}, "on_each_pair's_order": {"agree": 1, "disagree": 0}, "mean_difference": 0.26, "mean_absolute_difference_as_percent_of_the_mean_size": 20.7, "mean_absolute_difference_in_changes_between_members_as_percent_of_their_mean_size": 0.0}}}, {"quantity": "the largest rise on the whole way from the reactants to the products, any desorption included, in eV", "methods_and_checks": [{"for": ["Ge, at two bonded surface atoms (bare Ge and bare Ge)", "Si, at two bonded surface atoms (bare Si and bare Si)"], "about": "Plane-wave PAW DFT on slabs in the DFT code, with no zero-point terms. A learned potential proposed the structures, r²SCAN+rVV10 converged them, and any other method is a single point on those. This sort of step missed our check against measurements. Against 3 measured activation energies of hydrides' and HCl's sticking on Si(001) and Ge(001), with zero-point terms added and the lowest of our mechanisms for each, r²SCAN+rVV10 was off by 0.33 eV on average (98% of their mean size), and too low in each. On the same structures the error was 0.26 eV (77%) in HSE06-D3(BJ), 0.21 eV (62%) in rev-vdW-DF2, 0.19 eV (57%) in RPBE. An apparent activation energy of sticking is only a rough measure of the saddle's energy from the gas. RPBE has no dispersion term, so can put a state that dispersion binds, as it does a large adsorbed molecule, far too high. The methods' agreement is therefore also counted without it. A value “on a cluster” is a hybrid's on the slab, corrected to the named method on a cluster that is cut from it, and so isn't independent of that hybrid's."}, {"for": ["diamond, at two bonded surface atoms (bare C and bare C)"], "about": "Plane-wave PAW DFT on slabs in the DFT code, with no zero-point terms. A learned potential proposed the structures, r²SCAN+rVV10 converged them, and any other method is a single point on those. This sort of step missed our check against measurements. Against 3 measured activation energies of hydrides' and HCl's sticking on Si(001) and Ge(001), with zero-point terms added and the lowest of our mechanisms for each, r²SCAN+rVV10 was off by 0.33 eV on average (98% of their mean size), and too low in each. On the same structures the error was 0.26 eV (77%) in HSE06-D3(BJ), 0.21 eV (62%) in rev-vdW-DF2, 0.19 eV (57%) in RPBE. An apparent activation energy of sticking is only a rough measure of the saddle's energy from the gas. RPBE has no dispersion term, so can put a state that dispersion binds, as it does a large adsorbed molecule, far too high. The methods' agreement is therefore also counted without it."}], "members": [{"member": "Ge, at two bonded surface atoms (bare Ge and bare Ge)", "r²SCAN+rVV10": 1.49, "CCSD(T) on a cluster": 1.64, "HSE06-D3(BJ)": 1.63, "rev-vdW-DF2": 1.58, "RPBE": 1.59, "ωB97M-V on a cluster": 1.75}, {"member": "Si, at two bonded surface atoms (bare Si and bare Si)", "r²SCAN+rVV10": 1.02, "CCSD(T) on a cluster": 1.22, "HSE06-D3(BJ)": 1.16, "rev-vdW-DF2": 1.01, "RPBE": 1.0, "ωB97M-V on a cluster": 1.28}, {"member": "diamond, at two bonded surface atoms (bare C and bare C)", "r²SCAN+rVV10": 1.2, "HSE06-D3(BJ)": 1.16, "rev-vdW-DF2": 1.1, "RPBE": 1.54, "ωB97M-V": 1.05}], "agreement": {"margin": 0.03, "all methods but CCSD(T) on a cluster and RPBE and ωB97M-V on a cluster": {"on_each_member's_sign": {"agree": 3, "disagree": 0}, "on_each_pair's_order": {"agree": 2, "disagree": 0, "too_close_to_tell": 1}}, "all methods": {"on_each_member's_sign": {"agree": 3, "disagree": 0}, "on_each_pair's_order": {"agree": 2, "disagree": 0, "too_close_to_tell": 1}}, "HSE06-D3(BJ) against r²SCAN+rVV10": {"on_each_member's_sign": {"agree": 3, "disagree": 0}, "on_each_pair's_order": {"agree": 2, "disagree": 0, "too_close_to_tell": 1}, "mean_difference": 0.08, "mean_absolute_difference_as_percent_of_the_mean_size": 8.6, "mean_absolute_difference_in_changes_between_members_as_percent_of_their_mean_size": 38.3}, "rev-vdW-DF2 against r²SCAN+rVV10": {"on_each_member's_sign": {"agree": 3, "disagree": 0}, "on_each_pair's_order": {"agree": 3, "disagree": 0}, "mean_difference": -0.00667, "mean_absolute_difference_as_percent_of_the_mean_size": 5.4, "mean_absolute_difference_in_changes_between_members_as_percent_of_their_mean_size": 40.4}, "RPBE against r²SCAN+rVV10": {"on_each_member's_sign": {"agree": 3, "disagree": 0}, "on_each_pair's_order": {"agree": 3, "disagree": 0}, "mean_difference": 0.14, "mean_absolute_difference_as_percent_of_the_mean_size": 12.4, "mean_absolute_difference_in_changes_between_members_as_percent_of_their_mean_size": 76.6}, "CCSD(T) on a cluster against r²SCAN+rVV10": {"on_each_member's_sign": {"agree": 2, "disagree": 0}, "on_each_pair's_order": {"agree": 1, "disagree": 0}, "mean_difference": 0.175, "mean_absolute_difference_as_percent_of_the_mean_size": 13.9, "mean_absolute_difference_in_changes_between_members_as_percent_of_their_mean_size": 10.6}, "ωB97M-V on a cluster against r²SCAN+rVV10": {"on_each_member's_sign": {"agree": 2, "disagree": 0}, "on_each_pair's_order": {"agree": 1, "disagree": 0}, "mean_difference": 0.26, "mean_absolute_difference_as_percent_of_the_mean_size": 20.7, "mean_absolute_difference_in_changes_between_members_as_percent_of_their_mean_size": 0.0}}}, {"quantity": "the saddle's energy from the gas, in eV", "methods_and_checks": [{"for": ["Ge, at two bonded surface atoms (bare Ge and bare Ge)", "Si, at two bonded surface atoms (bare Si and bare Si)"], "about": "Plane-wave PAW DFT on slabs in the DFT code, with no zero-point terms. A learned potential proposed the structures, r²SCAN+rVV10 converged them, and any other method is a single point on those. This sort of step missed our check against measurements. Against 3 measured activation energies of hydrides' and HCl's sticking on Si(001) and Ge(001), with zero-point terms added and the lowest of our mechanisms for each, r²SCAN+rVV10 was off by 0.33 eV on average (98% of their mean size), and too low in each. On the same structures the error was 0.26 eV (77%) in HSE06-D3(BJ), 0.21 eV (62%) in rev-vdW-DF2, 0.19 eV (57%) in RPBE. An apparent activation energy of sticking is only a rough measure of the saddle's energy from the gas. RPBE has no dispersion term, so can put a state that dispersion binds, as it does a large adsorbed molecule, far too high. The methods' agreement is therefore also counted without it. A value “on a cluster” is a hybrid's on the slab, corrected to the named method on a cluster that is cut from it, and so isn't independent of that hybrid's."}, {"for": ["diamond, at two bonded surface atoms (bare C and bare C)"], "about": "Plane-wave PAW DFT on slabs in the DFT code, with no zero-point terms. A learned potential proposed the structures, r²SCAN+rVV10 converged them, and any other method is a single point on those. This sort of step missed our check against measurements. Against 3 measured activation energies of hydrides' and HCl's sticking on Si(001) and Ge(001), with zero-point terms added and the lowest of our mechanisms for each, r²SCAN+rVV10 was off by 0.33 eV on average (98% of their mean size), and too low in each. On the same structures the error was 0.26 eV (77%) in HSE06-D3(BJ), 0.21 eV (62%) in rev-vdW-DF2, 0.19 eV (57%) in RPBE. An apparent activation energy of sticking is only a rough measure of the saddle's energy from the gas. RPBE has no dispersion term, so can put a state that dispersion binds, as it does a large adsorbed molecule, far too high. The methods' agreement is therefore also counted without it."}], "members": [{"member": "Ge, at two bonded surface atoms (bare Ge and bare Ge)", "r²SCAN+rVV10": 0.29, "CCSD(T) on a cluster": 0.45, "HSE06-D3(BJ)": 0.41, "rev-vdW-DF2": 0.55, "RPBE": 1.0, "ωB97M-V on a cluster": 0.5}, {"member": "Si, at two bonded surface atoms (bare Si and bare Si)", "r²SCAN+rVV10": -0.55, "CCSD(T) on a cluster": -0.3, "HSE06-D3(BJ)": -0.43, "rev-vdW-DF2": -0.42, "RPBE": 0.03, "ωB97M-V on a cluster": -0.32}, {"member": "diamond, at two bonded surface atoms (bare C and bare C)", "r²SCAN+rVV10": 0.95, "HSE06-D3(BJ)": 0.92, "rev-vdW-DF2": 0.86, "RPBE": 1.55, "ωB97M-V": 0.8}], "agreement": {"margin": 0.03, "all methods but CCSD(T) on a cluster and RPBE and ωB97M-V on a cluster": {"on_each_member's_sign": {"agree": 3, "disagree": 0}, "on_each_pair's_order": {"agree": 3, "disagree": 0}}, "all methods": {"on_each_member's_sign": {"agree": 2, "disagree": 0, "too_close_to_tell": 1}, "on_each_pair's_order": {"agree": 3, "disagree": 0}}, "HSE06-D3(BJ) against r²SCAN+rVV10": {"on_each_member's_sign": {"agree": 3, "disagree": 0}, "on_each_pair's_order": {"agree": 3, "disagree": 0}, "mean_difference": 0.07, "mean_absolute_difference_as_percent_of_the_mean_size": 15.1, "mean_absolute_difference_in_changes_between_members_as_percent_of_their_mean_size": 10.0}, "rev-vdW-DF2 against r²SCAN+rVV10": {"on_each_member's_sign": {"agree": 3, "disagree": 0}, "on_each_pair's_order": {"agree": 3, "disagree": 0}, "mean_difference": 0.1, "mean_absolute_difference_as_percent_of_the_mean_size": 26.8, "mean_absolute_difference_in_changes_between_members_as_percent_of_their_mean_size": 23.3}, "RPBE against r²SCAN+rVV10": {"on_each_member's_sign": {"agree": 2, "disagree": 0, "too_close_to_tell": 1}, "on_each_pair's_order": {"agree": 3, "disagree": 0}, "mean_difference": 0.63, "mean_absolute_difference_as_percent_of_the_mean_size": 105.6, "mean_absolute_difference_in_changes_between_members_as_percent_of_their_mean_size": 8.7}, "CCSD(T) on a cluster against r²SCAN+rVV10": {"on_each_member's_sign": {"agree": 2, "disagree": 0}, "on_each_pair's_order": {"agree": 1, "disagree": 0}, "mean_difference": 0.205, "mean_absolute_difference_as_percent_of_the_mean_size": 48.8, "mean_absolute_difference_in_changes_between_members_as_percent_of_their_mean_size": 10.7}, "ωB97M-V on a cluster against r²SCAN+rVV10": {"on_each_member's_sign": {"agree": 2, "disagree": 0}, "on_each_pair's_order": {"agree": 1, "disagree": 0}, "mean_difference": 0.22, "mean_absolute_difference_as_percent_of_the_mean_size": 52.4, "mean_absolute_difference_in_changes_between_members_as_percent_of_their_mean_size": 2.4}}}, {"quantity": "the adsorption energy, in eV", "methods_and_checks": [{"for": ["Ge, at two bonded surface atoms (bare Ge and bare Ge)", "Si, at two bonded surface atoms (bare Si and bare Si)"], "about": "Plane-wave PAW DFT on slabs in the DFT code, with no zero-point terms. A learned potential proposed the structures, r²SCAN+rVV10 converged them, and any other method is a single point on those. This sort of step missed our check against measurements. Against 3 measured activation energies of hydrides' and HCl's sticking on Si(001) and Ge(001), with zero-point terms added and the lowest of our mechanisms for each, r²SCAN+rVV10 was off by 0.33 eV on average (98% of their mean size), and too low in each. On the same structures the error was 0.26 eV (77%) in HSE06-D3(BJ), 0.21 eV (62%) in rev-vdW-DF2, 0.19 eV (57%) in RPBE. An apparent activation energy of sticking is only a rough measure of the saddle's energy from the gas. RPBE has no dispersion term, so can put a state that dispersion binds, as it does a large adsorbed molecule, far too high. The methods' agreement is therefore also counted without it. A value “on a cluster” is a hybrid's on the slab, corrected to the named method on a cluster that is cut from it, and so isn't independent of that hybrid's."}, {"for": ["diamond, at two bonded surface atoms (bare C and bare C)"], "about": "Plane-wave PAW DFT on slabs in the DFT code, with no zero-point terms. A learned potential proposed the structures, r²SCAN+rVV10 converged them, and any other method is a single point on those. This sort of step missed our check against measurements. Against 3 measured activation energies of hydrides' and HCl's sticking on Si(001) and Ge(001), with zero-point terms added and the lowest of our mechanisms for each, r²SCAN+rVV10 was off by 0.33 eV on average (98% of their mean size), and too low in each. On the same structures the error was 0.26 eV (77%) in HSE06-D3(BJ), 0.21 eV (62%) in rev-vdW-DF2, 0.19 eV (57%) in RPBE. An apparent activation energy of sticking is only a rough measure of the saddle's energy from the gas. RPBE has no dispersion term, so can put a state that dispersion binds, as it does a large adsorbed molecule, far too high. The methods' agreement is therefore also counted without it."}], "members": [{"member": "Ge, at two bonded surface atoms (bare Ge and bare Ge)", "r²SCAN+rVV10": -1.2, "CCSD(T) on a cluster": -1.2, "HSE06-D3(BJ)": -1.22, "rev-vdW-DF2": -1.02, "RPBE": -0.59, "ωB97M-V on a cluster": -1.25}, {"member": "Si, at two bonded surface atoms (bare Si and bare Si)", "r²SCAN+rVV10": -1.57, "CCSD(T) on a cluster": -1.52, "HSE06-D3(BJ)": -1.59, "rev-vdW-DF2": -1.43, "RPBE": -0.96, "ωB97M-V on a cluster": -1.6}, {"member": "diamond, at two bonded surface atoms (bare C and bare C)", "r²SCAN+rVV10": -0.25, "HSE06-D3(BJ)": -0.24, "rev-vdW-DF2": -0.23, "RPBE": 0.01, "ωB97M-V": -0.25}], "agreement": {"margin": 0.03, "all methods but CCSD(T) on a cluster and RPBE and ωB97M-V on a cluster": {"on_each_member's_sign": {"agree": 3, "disagree": 0}, "on_each_pair's_order": {"agree": 3, "disagree": 0}}, "all methods": {"on_each_member's_sign": {"agree": 2, "disagree": 0, "too_close_to_tell": 1}, "on_each_pair's_order": {"agree": 3, "disagree": 0}}, "HSE06-D3(BJ) against r²SCAN+rVV10": {"on_each_member's_sign": {"agree": 3, "disagree": 0}, "on_each_pair's_order": {"agree": 3, "disagree": 0}, "mean_difference": -0.01, "mean_absolute_difference_as_percent_of_the_mean_size": 1.7, "mean_absolute_difference_in_changes_between_members_as_percent_of_their_mean_size": 2.3}, "rev-vdW-DF2 against r²SCAN+rVV10": {"on_each_member's_sign": {"agree": 3, "disagree": 0}, "on_each_pair's_order": {"agree": 3, "disagree": 0}, "mean_difference": 0.113, "mean_absolute_difference_as_percent_of_the_mean_size": 11.3, "mean_absolute_difference_in_changes_between_members_as_percent_of_their_mean_size": 12.1}, "RPBE against r²SCAN+rVV10": {"on_each_member's_sign": {"agree": 2, "disagree": 0, "too_close_to_tell": 1}, "on_each_pair's_order": {"agree": 3, "disagree": 0}, "mean_difference": 0.493, "mean_absolute_difference_as_percent_of_the_mean_size": 49.0, "mean_absolute_difference_in_changes_between_members_as_percent_of_their_mean_size": 26.5}, "CCSD(T) on a cluster against r²SCAN+rVV10": {"on_each_member's_sign": {"agree": 2, "disagree": 0}, "on_each_pair's_order": {"agree": 1, "disagree": 0}, "mean_difference": 0.025, "mean_absolute_difference_as_percent_of_the_mean_size": 1.8, "mean_absolute_difference_in_changes_between_members_as_percent_of_their_mean_size": 13.5}, "ωB97M-V on a cluster against r²SCAN+rVV10": {"on_each_member's_sign": {"agree": 2, "disagree": 0}, "on_each_pair's_order": {"agree": 1, "disagree": 0}, "mean_difference": -0.04, "mean_absolute_difference_as_percent_of_the_mean_size": 2.9, "mean_absolute_difference_in_changes_between_members_as_percent_of_their_mean_size": 5.4}}}, {"quantity": "the reaction energy, in eV", "methods_and_checks": [{"for": ["Ge, at two bonded surface atoms (bare Ge and bare Ge)", "Si, at two bonded surface atoms (bare Si and bare Si)"], "about": "Plane-wave PAW DFT on slabs in the DFT code, with no zero-point terms. A learned potential proposed the structures, r²SCAN+rVV10 converged them, and any other method is a single point on those. This sort of step missed our check against measurements. Against 3 measured activation energies of hydrides' and HCl's sticking on Si(001) and Ge(001), with zero-point terms added and the lowest of our mechanisms for each, r²SCAN+rVV10 was off by 0.33 eV on average (98% of their mean size), and too low in each. On the same structures the error was 0.26 eV (77%) in HSE06-D3(BJ), 0.21 eV (62%) in rev-vdW-DF2, 0.19 eV (57%) in RPBE. An apparent activation energy of sticking is only a rough measure of the saddle's energy from the gas. RPBE has no dispersion term, so can put a state that dispersion binds, as it does a large adsorbed molecule, far too high. The methods' agreement is therefore also counted without it. A value “on a cluster” is a hybrid's on the slab, corrected to the named method on a cluster that is cut from it, and so isn't independent of that hybrid's."}, {"for": ["diamond, at two bonded surface atoms (bare C and bare C)"], "about": "Plane-wave PAW DFT on slabs in the DFT code, with no zero-point terms. A learned potential proposed the structures, r²SCAN+rVV10 converged them, and any other method is a single point on those. This sort of step missed our check against measurements. Against 3 measured activation energies of hydrides' and HCl's sticking on Si(001) and Ge(001), with zero-point terms added and the lowest of our mechanisms for each, r²SCAN+rVV10 was off by 0.33 eV on average (98% of their mean size), and too low in each. On the same structures the error was 0.26 eV (77%) in HSE06-D3(BJ), 0.21 eV (62%) in rev-vdW-DF2, 0.19 eV (57%) in RPBE. An apparent activation energy of sticking is only a rough measure of the saddle's energy from the gas. RPBE has no dispersion term, so can put a state that dispersion binds, as it does a large adsorbed molecule, far too high. The methods' agreement is therefore also counted without it."}], "members": [{"member": "Ge, at two bonded surface atoms (bare Ge and bare Ge)", "r²SCAN+rVV10": -1.2, "CCSD(T) on a cluster": -1.24, "HSE06-D3(BJ)": -1.16, "rev-vdW-DF2": -0.8, "RPBE": -0.44, "ωB97M-V on a cluster": -1.25}, {"member": "Si, at two bonded surface atoms (bare Si and bare Si)", "r²SCAN+rVV10": -2.51, "CCSD(T) on a cluster": -2.47, "HSE06-D3(BJ)": -2.4, "rev-vdW-DF2": -2.25, "RPBE": -1.83, "ωB97M-V on a cluster": -2.51}, {"member": "diamond, at two bonded surface atoms (bare C and bare C)", "r²SCAN+rVV10": -2.11, "HSE06-D3(BJ)": -2.29, "rev-vdW-DF2": -2.02, "RPBE": -1.31, "ωB97M-V": -2.47}], "agreement": {"margin": 0.03, "all methods but CCSD(T) on a cluster and RPBE and ωB97M-V on a cluster": {"on_each_member's_sign": {"agree": 3, "disagree": 0}, "on_each_pair's_order": {"agree": 3, "disagree": 0}}, "all methods": {"on_each_member's_sign": {"agree": 3, "disagree": 0}, "on_each_pair's_order": {"agree": 3, "disagree": 0}}, "HSE06-D3(BJ) against r²SCAN+rVV10": {"on_each_member's_sign": {"agree": 3, "disagree": 0}, "on_each_pair's_order": {"agree": 3, "disagree": 0}, "mean_difference": -0.01, "mean_absolute_difference_as_percent_of_the_mean_size": 5.7, "mean_absolute_difference_in_changes_between_members_as_percent_of_their_mean_size": 22.1}, "rev-vdW-DF2 against r²SCAN+rVV10": {"on_each_member's_sign": {"agree": 3, "disagree": 0}, "on_each_pair's_order": {"agree": 3, "disagree": 0}, "mean_difference": 0.25, "mean_absolute_difference_as_percent_of_the_mean_size": 12.9, "mean_absolute_difference_in_changes_between_members_as_percent_of_their_mean_size": 23.7}, "RPBE against r²SCAN+rVV10": {"on_each_member's_sign": {"agree": 3, "disagree": 0}, "on_each_pair's_order": {"agree": 3, "disagree": 0}, "mean_difference": 0.747, "mean_absolute_difference_as_percent_of_the_mean_size": 38.5, "mean_absolute_difference_in_changes_between_members_as_percent_of_their_mean_size": 9.2}, "CCSD(T) on a cluster against r²SCAN+rVV10": {"on_each_member's_sign": {"agree": 2, "disagree": 0}, "on_each_pair's_order": {"agree": 1, "disagree": 0}, "mean_difference": 0.0, "mean_absolute_difference_as_percent_of_the_mean_size": 2.2, "mean_absolute_difference_in_changes_between_members_as_percent_of_their_mean_size": 6.1}, "ωB97M-V on a cluster against r²SCAN+rVV10": {"on_each_member's_sign": {"agree": 2, "disagree": 0}, "on_each_pair's_order": {"agree": 1, "disagree": 0}, "mean_difference": -0.025, "mean_absolute_difference_as_percent_of_the_mean_size": 1.3, "mean_absolute_difference_in_changes_between_members_as_percent_of_their_mean_size": 3.8}}}]}